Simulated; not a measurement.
{"formula": "Ba2SiO4", "space_group": "Pnma", "property": "elastic stiffness", "method": {"name": "r²SCAN, from the stresses under strains of about 1% with the atoms relaxed, at 0 K", "program": "dft", "known_error": "In our tests of r²SCAN on semiconductors and insulators without moments, the bulk modulus was typically 6% from the measured one (167 crystals), and the shear modulus 4%, mostly too high (57)."}, "notes": ["The constants are the independent ones, in Voigt's notation, with x along a and y in the plane of a and b.", "The first three moduli are a polycrystal's, as Hill's means of Reuss's and Voigt's bounds, and they give the sound speeds and the Debye temperature. The hydrostatic bulk modulus is a single crystal's, in the limit of zero pressure. The minimum conductivity is Cahill's estimate of what vibrations alone would carry in the same solid fully disordered, at high temperature, and isn't the crystal's.", "An elastically stable crystal can still have unstable vibrations.", "The remaining notes are on the crystal's structure and ground state.", "The gap in r²SCAN is typically 20 to 30% too narrow, by our tests."], "structure": {"cell": {"a": 7.521, "b": 5.802, "c": 10.257}, "sites": [["Ba", "4c", 0.0086, 0.25, 0.1943], ["Ba", "4c", 0.3389, 0.25, 0.9155], ["Si", "4c", 0.272, 0.25, 0.5794], ["O", "4c", 0.194, 0.25, 0.4291], ["O", "4c", 0.4886, 0.25, 0.584], ["O", "8d", 0.1929, 0.0189, 0.6499]], "relaxed_in": "r²SCAN", "starting_structure": "a calculated one from the Materials Project"}, "values": {"bulk_modulus_GPa": 80.1, "shear_modulus_GPa": 37.7, "young_modulus_GPa": 97.7, "poisson_ratio": 0.3, "elastically_stable": true, "elastic_constants_GPa": {"C11": 165, "C12": 56.3, "C13": 54.8, "C22": 128, "C23": 47.3, "C33": 120, "C44": 22.1, "C55": 43.5, "C66": 45.4}, "density_g_per_cm3": 5.44, "hydrostatic_bulk_modulus_GPa": 79.2, "bulk_modulus_bounds_GPa": [79.2, 81.1], "shear_modulus_bounds_GPa": [36.1, 39.2], "universal_anisotropy_index": 0.45, "bulk_over_shear_modulus": 2.13, "young_moduli_along_x_y_z_GPa": [129, 101, 94.3], "linear_compressibilities_along_x_y_z_per_TPa": [2.73, 4.66, 5.25], "longitudinal_sound_speed_km_per_s": 4.89, "transverse_sound_speed_km_per_s": 2.63, "mean_sound_speed_km_per_s": 2.94, "debye_temperature_K": 347, "minimum_lattice_thermal_conductivity_W_per_m_K": 0.89}, "measured": ["Measured: density 5.4 g/cm³.", "Measured: density 5.48 g/cm³ (Eu2+-activated phosphor)."], "ground_state": {"method": "r²SCAN", "program": "dft", "energy_above_hull_meV_per_atom": 0, "magnetic_order": "none"}, "run_times": {"this_property": ["r²SCAN relaxation in a fixed cell for the elastic constants, 7 runs (28 atoms, 54 k-points): from 18 s (4 steps) to 99 s (6 steps) on 16 vCPUs, summing to 7.1 min."]}}